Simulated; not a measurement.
{"material": "amorphous SiO₂/largely crystalline HfO₂ with an oxide layer of 50% Ge and 50% Zr", "family": "dipole layers between amorphous silica and largely crystalline hafnia", "design": {"dopant": "Ge", "codopant": "Zr", "share": 50}, "added_cations_1e14_per_cm2": {"Ge": 3.63, "Zr": 3.63}, "method": "Learned potentials made this structure. NEP89 quenched the two films, and PET-MAD relaxed them, and then, with every mass set to 25 u, melted the middle of the stack at 5000 K, held it at 3200 K for 4.5 ps, cooled it to 1400 K in 9 ps and then to 100 K, and relaxed it. r²SCAN at 500 eV (PAW, Γ point, dipole correction) then relaxed it for up to 12 steps, towards 0.12 eV/Å. Atoms tagged 0 stayed where the potentials put them, and those tagged 2 moved as one body. The undoped stacks' and crystalline oxides' values were calculated beforehand in the DFT code, with the same PAW files. A threshold shift is the vacuum step of a blank, which is the same stack with a layer of HfO₂, less this stack's.", "check_against_measurements": "This method missed its check: for six elements, differences between mean shifts were 0.32 V off, where 0.25 was allowed and predicting no change gives 0.44. That supports a large change's direction, and not its size. The other quantities are unchecked. No measured shift was compared for Ge. No measured shift was compared for Zr.", "limits": "There is no silicon channel, gate metal or fixed charge, and the layer was put at the interface by hand. The potentials have no explicit long-range electrostatics. PET-MAD's energies favour large dipoles more than r²SCAN's do, so it probably exaggerates differences between layers. The slab's free faces can set its gap. The melt's height is fixed by an assumed volume for each oxide, which the added thickness mostly repeats.", "note": "This is one small glass. Its step scatters from glass to glass by 0.6 to 1.2 V, depending on the layer, so only the mean of many is a prediction. A state's shares are as the DFT code divides it among the atoms, and another division would give other shares.", "zero_of_the_shifts": "The blank only adds HfO₂ to HfO₂, which should shift nothing, yet its vacuum step lies 0.26 ± 0.05 V from that of the stack with no layer, for an unknown cause. So the zero of these shifts is unsure by about that much, and those from the blank were mostly more negative than the measured ones. This layer's mean shift is negative from the blank and positive from the stack with no layer, so the calculation doesn't show which way it moves a threshold.", "threshold_shift_of_all_cells_V": {"mean": -0.046, "standard_error": 0.062, "cells": 127, "mean_from_the_stack_with_no_layer": 0.218}, "r2SCAN": {"vacuum_step_hafnia_less_silica_eV": -2.496, "slab_gap_eV": 4.192, "highest_filled_state_shares": {"Si": 0.02, "O": 0.96, "Hf": 0.01, "Ge": 0.0, "Zr": 0.01}, "lowest_empty_state_shares": {"Si": 0.0, "O": 0.39, "Hf": 0.6, "Ge": 0.0, "Zr": 0.0}, "threshold_shift_V": 0.802, "largest_force_left_eV_per_angstrom": 0.361, "dopants": {"Ge": {"effective_coordination_number": 4.21, "oxygen_bond_angstrom": 1.781, "share_of_its_oxygens_on_Si": 0.44, "share_of_its_oxygens_on_Hf": 0.44}, "Zr": {"effective_coordination_number": 4.68, "oxygen_bond_angstrom": 2.03, "share_of_its_oxygens_on_Si": 0.32, "share_of_its_oxygens_on_Hf": 0.58}}, "Si_O_Si_bridges": 40, "oxygens_on_one_Si": 16, "O_O_bonds": 0}, "structure_from_the_learned_potentials": {"cell_angstrom": [10.5, 10.5, 29.0], "elements": "Si O O O O O Si O O O O O Si Si O Si O O O Si O O O Si O Si Si Si O O Si Si O Si Si Si O O O Si Si O Si O O Si O O O O O Si O Si O O O O Si O Si O Si O O O O O O O O O O O O O O O Hf Hf O O O O O Hf Hf Hf Hf O O O O O O O Hf O Hf Hf O Hf O Hf Hf O O O O O Hf O O O O O O Hf O O O Hf O O Hf Hf O Hf O O Hf O Hf Hf O Hf O O O O O O Hf Hf O Ge Ge O O O Zr O O O O O O O O Zr O Zr Ge O Ge Zr O O", "tags": "110111110011111110000100100001110110001000001000001010101010001011100111111222121221212111212211212222212221112112122112121111122212212211122211111111111111111111111111", "positions_angstrom": [[10.477, 4.926, 12.302], [0.402, 4.715, 15.451], [5.498, 1.942, 7.653], [5.083, 7.519, 11.172], [9.515, 4.049, 13.324], [3.419, 8.344, 9.354], [2.58, 6.964, 9.225], [2.388, 6.43, 15.334], [8.62, 5.064, 6.553], [3.021, 6.167, 7.859], [4.657, 1.797, 12.273], [9.782, 5.75, 11.133], [4.737, 8.733, 10.195], [10.353, 3.441, 14.59], [4.821, 5.19, 12.224], [6.204, 5.657, 15.289], [7.219, 5.952, 11.4], [2.45, 4.68, 5.65], [6.457, 4.384, 7.882], [3.416, 8.642, 6.114], [3.221, 0.674, 7.293], [8.3, 6.033, 9.029], [1.993, 8.897, 6.91], [6.089, 3.212, 6.831], [5.445, 7.058, 15.115], [8.752, 9.887, 7.175], [2.376, 6.126, 6.344], [6.188, 8.374, 7.665], [5.011, 3.895, 5.827], [3.769, 1.7, 9.756], [3.969, 6.49, 11.765], [3.729, 1.021, 11.224], [9.232, 0.253, 5.876], [8.475, 6.526, 10.571], [10.056, 8.789, 16.349], [0.744, 7.982, 7.437], [3.233, 3.182, 7.646], [9.786, 8.64, 7.348], [1.05, 7.477, 8.965], [7.53, 5.58, 7.669], [8.826, 3.444, 6.454], [0.48, 1.343, 7.493], [0.002, 1.269, 5.934], [3.533, 9.895, 5.084], [2.892, 6.112, 10.569], [3.462, 3.5, 6.046], [7.404, 2.807, 5.983], [4.726, 8.61, 7.047], [8.807, 0.345, 8.494], [3.287, 2.171, 5.14], [3.685, 6.81, 18.312], [3.953, 1.818, 8.195], [10.436, 7.382, 15.595], [2.821, 0.724, 5.687], [0.862, 3.753, 11.546], [9.991, 2.781, 5.527], [1.0, 2.497, 13.849], [9.069, 2.975, 7.996], [6.438, 4.947, 12.37], [6.768, 6.92, 7.247], [9.789, 1.638, 8.554], [0.836, 6.633, 6.506], [0.861, 6.192, 14.919], [7.237, 9.408, 7.001], [4.359, 10.045, 11.045], [10.376, 1.754, 10.033], [0.698, 6.024, 13.281], [3.229, 7.18, 5.433], [1.272, 0.677, 5.173], [8.637, 8.13, 10.815], [6.836, 3.441, 11.933], [6.031, 8.821, 9.217], [2.874, 8.735, 16.491], [0.99, 5.155, 20.152], [8.971, 1.665, 20.32], [10.075, 5.212, 23.867], [2.018, 5.218, 23.906], [7.586, 3.47, 22.098], [3.606, 0.159, 16.159], [0.87, 10.462, 23.487], [7.15, 1.038, 16.685], [10.113, 3.462, 21.91], [2.019, 8.712, 23.906], [5.194, 9.685, 15.322], [4.82, 5.224, 23.848], [10.356, 10.461, 19.743], [3.451, 8.717, 22.372], [10.256, 3.472, 19.835], [4.975, 3.376, 19.777], [6.195, 5.085, 19.801], [4.821, 1.723, 23.85], [0.458, 9.203, 17.661], [10.112, 6.964, 21.91], [4.861, 6.969, 21.89], [0.925, 3.737, 18.02], [6.194, 1.745, 19.872], [8.703, 5.22, 22.394], [7.96, 9.37, 13.573], [8.703, 1.72, 22.394], [0.871, 6.965, 23.489], [7.588, 6.972, 22.099], [6.111, 10.472, 23.482], [4.82, 8.721, 23.846], [2.438, 8.507, 18.407], [0.872, 3.464, 23.489], [2.332, 10.464, 22.088], [4.86, 3.467, 21.893], [1.089, 8.782, 20.043], [1.736, 1.115, 16.153], [3.671, 5.125, 20.258], [6.113, 3.471, 23.481], [9.44, 0.689, 18.023], [3.802, 3.73, 18.055], [7.26, 5.222, 23.911], [3.749, 1.742, 20.283], [2.335, 3.467, 22.091], [10.076, 8.72, 23.866], [7.706, 5.252, 18.419], [6.296, 3.347, 17.928], [2.022, 1.713, 23.906], [8.405, 8.919, 16.779], [6.113, 6.972, 23.478], [8.973, 5.22, 20.243], [6.8, 10.002, 18.908], [10.373, 6.961, 19.786], [7.045, 10.333, 15.162], [2.18, 1.091, 11.752], [3.452, 1.716, 22.374], [7.263, 1.723, 23.916], [7.584, 10.473, 22.1], [7.652, 1.638, 18.441], [7.26, 8.723, 23.912], [3.451, 5.219, 22.374], [4.921, 0.098, 19.77], [2.332, 6.967, 22.087], [8.702, 8.722, 22.393], [8.921, 8.78, 20.024], [6.558, 7.345, 18.717], [8.816, 3.441, 18.363], [4.859, 10.47, 21.893], [10.08, 1.714, 23.863], [10.111, 10.46, 21.907], [4.98, 6.792, 19.798], [0.341, 1.954, 17.26], [0.882, 1.641, 19.384], [6.411, 1.827, 12.402], [0.648, 2.006, 11.598], [3.261, 7.325, 12.927], [8.964, 6.922, 18.338], [4.526, 1.88, 16.044], [3.687, 7.878, 14.779], [1.22, 6.808, 18.266], [7.237, 0.694, 11.339], [7.239, 5.578, 16.519], [6.849, 1.41, 14.012], [3.991, 8.68, 20.157], [3.665, 10.391, 18.213], [10.241, 0.632, 12.428], [10.206, 9.941, 15.201], [2.304, 5.145, 18.6], [9.71, 2.453, 15.684], [1.063, 0.474, 14.205], [4.969, 3.348, 16.739], [6.896, 5.233, 13.895], [7.841, 8.539, 18.5], [8.575, 9.856, 11.859], [2.748, 9.99, 14.287], [4.995, 4.576, 15.563]]}, "structure_after_r2SCAN": {"cell_angstrom": [10.5, 10.5, 29.0], "elements": "Si O O O O O Si O O O O O Si Si O Si O O O Si O O O Si O Si Si Si O O Si Si O Si Si Si O O O Si Si O Si O O Si O O O O O Si O Si O O O O Si O Si O Si O O O O O O O O O O O O O O O Hf Hf O O O O O Hf Hf Hf Hf O O O O O O O Hf O Hf Hf O Hf O Hf Hf O O O O O Hf O O O O O O Hf O O O Hf O O Hf Hf O Hf O O Hf O Hf Hf O Hf O O O O O O Hf Hf O Ge Ge O O O Zr O O O O O O O O Zr O Zr Ge O Ge Zr O O", "tags": "110111110011111110000100100001110110001000001000001010101010001011100111111222121221212111212211212222212221112112122112121111122212212211122211111111111111111111111111", "positions_angstrom": [[10.473, 4.525, 12.256], [0.267, 3.962, 15.41], [5.498, 1.942, 7.653], [5.019, 7.374, 11.23], [9.477, 3.519, 13.168], [3.418, 8.268, 9.391], [2.551, 6.917, 9.225], [2.382, 5.488, 15.418], [8.62, 5.064, 6.553], [3.021, 6.167, 7.859], [4.55, 1.659, 12.262], [9.774, 5.442, 11.155], [4.747, 8.593, 10.224], [10.277, 2.8, 14.397], [4.838, 4.905, 12.034], [6.224, 4.733, 15.338], [7.242, 5.763, 11.46], [2.45, 4.68, 5.65], [6.457, 4.384, 7.882], [3.416, 8.642, 6.114], [3.221, 0.674, 7.293], [8.301, 5.94, 9.052], [1.993, 8.897, 6.91], [6.089, 3.212, 6.831], [5.381, 6.092, 15.559], [8.752, 9.887, 7.175], [2.376, 6.126, 6.344], [6.188, 8.374, 7.665], [5.011, 3.895, 5.827], [3.846, 1.639, 9.749], [3.962, 6.231, 11.711], [3.705, 0.862, 11.154], [9.232, 0.253, 5.876], [8.505, 6.294, 10.611], [10.033, 8.006, 16.437], [0.744, 7.982, 7.437], [3.233, 3.182, 7.646], [9.786, 8.64, 7.348], [1.036, 7.462, 8.968], [7.53, 5.58, 7.669], [8.826, 3.444, 6.454], [0.48, 1.343, 7.493], [0.002, 1.269, 5.934], [3.533, 9.895, 5.084], [2.84, 6.006, 10.535], [3.462, 3.5, 6.046], [7.404, 2.807, 5.983], [4.726, 8.61, 7.047], [8.807, 0.345, 8.494], [3.287, 2.171, 5.14], [3.694, 5.863, 18.248], [3.953, 1.818, 8.195], [10.466, 6.616, 15.71], [2.821, 0.724, 5.687], [0.971, 3.459, 11.547], [9.991, 2.781, 5.527], [0.959, 1.943, 13.611], [9.069, 2.975, 7.996], [6.431, 4.647, 12.264], [6.768, 6.92, 7.247], [9.789, 1.638, 8.554], [0.836, 6.633, 6.506], [0.837, 5.448, 14.991], [7.237, 9.408, 7.001], [4.438, 9.931, 11.046], [10.307, 1.664, 10.07], [0.655, 5.507, 13.366], [3.229, 7.18, 5.433], [1.272, 0.677, 5.173], [8.675, 7.885, 10.89], [6.826, 3.186, 11.702], [6.047, 8.679, 9.253], [2.698, 7.903, 16.421], [0.993, 4.182, 20.102], [8.922, 0.645, 20.278], [10.059, 4.186, 23.83], [2.002, 4.191, 23.87], [7.57, 2.443, 22.062], [3.306, -0.669, 16.084], [0.854, 9.436, 23.45], [7.244, 0.102, 16.592], [10.096, 2.435, 21.873], [2.003, 7.685, 23.87], [4.87, 8.852, 15.122], [4.803, 4.197, 23.812], [10.38, 9.511, 19.662], [3.434, 7.69, 22.335], [10.284, 2.494, 19.823], [4.926, 2.363, 19.717], [6.155, 4.063, 19.745], [4.805, 0.697, 23.813], [0.482, 8.363, 17.758], [10.096, 5.937, 21.874], [4.845, 5.942, 21.853], [0.894, 2.838, 17.955], [6.143, 0.741, 19.871], [8.687, 4.193, 22.358], [7.695, 9.191, 13.577], [8.686, 0.693, 22.357], [0.854, 5.938, 23.452], [7.572, 5.945, 22.062], [6.095, 9.445, 23.445], [4.804, 7.695, 23.809], [2.438, 7.57, 18.397], [0.855, 2.437, 23.452], [2.316, 9.437, 22.052], [4.844, 2.44, 21.857], [1.111, 7.784, 20.046], [1.622, 0.526, 16.161], [3.64, 4.114, 20.188], [6.096, 2.444, 23.445], [9.42, -0.251, 17.969], [3.807, 2.747, 17.925], [7.244, 4.195, 23.874], [3.701, 0.74, 20.238], [2.318, 2.44, 22.055], [10.059, 7.694, 23.829], [7.723, 4.236, 18.428], [6.289, 2.295, 17.913], [2.005, 0.687, 23.87], [8.464, 7.923, 16.938], [6.096, 5.945, 23.442], [8.932, 4.126, 20.234], [6.76, 9.023, 18.888], [10.408, 5.985, 19.768], [6.491, 10.084, 14.917], [2.146, 0.745, 11.519], [3.435, 0.69, 22.338], [7.246, 0.696, 23.88], [7.568, 9.447, 22.063], [7.607, 0.596, 18.441], [7.243, 7.696, 23.876], [3.434, 4.192, 22.337], [4.869, -0.9, 19.731], [2.315, 5.94, 22.05], [8.686, 7.696, 22.356], [8.919, 7.801, 20.008], [6.584, 6.334, 18.761], [8.872, 2.383, 18.258], [4.843, 9.443, 21.856], [10.063, 0.687, 23.826], [10.094, 9.434, 21.871], [4.958, 5.778, 19.755], [0.054, 1.209, 17.145], [0.829, 0.732, 19.357], [6.309, 1.642, 12.289], [0.67, 1.694, 11.619], [3.287, 6.779, 13.053], [8.985, 5.839, 18.386], [4.726, 0.788, 15.988], [3.742, 6.947, 14.943], [1.227, 5.87, 18.232], [7.147, 0.457, 11.308], [7.305, 4.508, 16.509], [6.637, 1.296, 13.952], [3.982, 7.675, 20.123], [3.611, 9.422, 18.173], [10.186, 0.172, 12.332], [10.144, 9.178, 15.316], [2.295, 4.193, 18.501], [9.696, 1.608, 15.344], [0.757, -0.116, 14.225], [5.02, 2.343, 16.664], [6.813, 4.73, 13.839], [7.829, 7.559, 18.534], [8.455, 9.6, 11.857], [2.418, 9.47, 14.256], [5.123, 3.51, 15.429]]}, "run_times": ["melt and quench of 2 cells with the learned potential PET-MAD, 64 runs (168 atoms): 2,109 to 6,136 s each on 4 vCPUs (AMD EPYC, Intel Xeon).", "r²SCAN relaxation, 128 runs (168 atoms): 109 to 1,569 s each on 16 vCPUs (AMD EPYC, Intel Xeon).", "HSE06 single point, 4 runs (168 atoms): 424 to 1,477 s each on 16 vCPUs (AMD EPYC, Intel Xeon)."]}